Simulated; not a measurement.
{"what": "The least recoil energy that knocks OH off a surface, as in sputtering and in the ion step of plasma atomic layer etching", "surface": "a rearranged form of hydroxylated hexagonal La₂O₃(0001), with OH", "kick": "It's given to the group OH, led by its O, along the outward normal. All its atoms get the same velocity, whereas a real collision usually hits one. Of a recoil of the O alone, only 94% would be the motion of the group as a whole, so its threshold could be quite different.", "series": "Other records change the material, its ending, the modifier, its coverage, the kicked atoms or the angle.", "method": "Born–Oppenheimer molecular dynamics in plane-wave PAW DFT, with r²SCAN in VASP, a cutoff of 400 eV and no dipole correction. It has Γ alone, Gaussian smearing of 0.08 eV, whose free energy it follows, and the PAW files H, La and O.", "search": "The kicked atoms are given one common velocity, and the rest start still, at 0 K. Velocity Verlet moves them on VASP's forces, with no thermostat and a time step that keeps each move under about 0.1 Å. As bonds stretch, the electrons are solved again from spin-polarised starts, and a lower state is taken. A trial near the threshold then goes back to about where that state became the lower. The energy that it still gains is added to the outward motion of the kicked atoms and their ligands. A trial ends once the leading atom has turned back, or has come clear, with whatever it carries, by 2.5 Å more than the covalent radii's sum and at least 4 Å, or by 0.8 Å less once it's over the whole slab and pulled by under 0.2 eV/Å. One that does neither in 1.6 ps or 700 steps, or that nears the slab's next image, counts as not leaving. One that is clear counts as leaving if it has energy to spare. That is its kinetic energy along the normal, less the binding that remains and the numerical drift of the total energy, of which a hot molecule, or one with atoms that weren't kicked, is charged only its rise's share. The binding comes from the slab and the fragment calculated apart, each neutral and as it stands. Kicks are tried until one that takes it off and one that doesn't lie within 6%. That assumes that a stronger kick never does less, which can fail where the atom runs into others or can take them with it. Where that seemed likely, a weaker kick was tried too.", "limits": "This is one site and one direction, and counts only the first flight. What leaves is taken to be neutral, and the electrons stay in their lowest state that was found. Their total spin is free to change, which a real flight may be too quick for, and would then cost more. There are no vibrations, which would spread the threshold, and no spin–orbit coupling, which would lower it for a heavy open-shell atom. It isn't the ion energy at which sputtering begins, since an ion passes on only part of its energy, and that has to be turned outwards.", "check_against_measurements": "Three thresholds in r²SCAN were checked against electron-beam damage. A threshold's largest part is the energy to free an atom, which was checked by 24 elements' cohesive energies, without zero-point or spin–orbit terms. In r²SCAN those are a mean of 0.36 eV (6%) off, and the differences between elements 0.51 eV (25%), of which 94% have the right sign. The three thresholds meet the marks that were set beforehand, and those differences miss theirs, of 20%. Neither check has a surface of this sort, so it's unchecked.", "slab": "La₃₆H₁₂O₆₀, over 120 Å². The slab was cut from the bulk crystal, with 2 layers of five planes, of which the lowest is held. Water was split on it, at places that were sought with the learned potential PET-MAD and ranked in r²SCAN+rVV10. Its top layer is an oxyhydroxide, with one OH in twelve buried. Its back is bare and relaxed. The ending has many forms. This is the lowest that a search found in this cell, and an adsorbate may bring about a lower one. All that, and any count in its name, describes the surface as it was first made. A further search with nothing added, on learned potentials and then in DFT, found a rearranged form, which is the start here. Its energy against the first, in eV a cell, is -0.18 in r²SCAN+rVV10, +0.01 in RPBE and -0.14 in rev-vdW-DF2. Back bonds broken: none. New ones: none. A real surface needn't have this form. Its lattice is r²SCAN+rVV10's, from our DFT code. Its free atoms were relaxed in r²SCAN in VASP, to a largest force of 0.03 eV/Å.", "threshold_in_r²SCAN": {"eV": 5.92, "between_eV": [5.914, 6.239], "found": "where the spare energy vanishes, by interpolation", "the_O_leaves_just_above_it_as": "OH", "ratio_to_the_frozen_removal_energy": 1.06}, "doubts": ["Some of these results are doubtful; see the notes after them."], "the_kicked_atoms": {"about": "In r²SCAN, before the kick. Bonds are judged by distance, up to 1.25 times the covalent radii's sum, but none is counted between a compound's cations, and only one for an H on a non-metal. Bader's charges scatter by about 0.1 e between like atoms.", "kicked_mass_Da": 17.0, "depth_of_the_O_under_the_highest_atom_Å": 0.76, "bonds_to_the_rest_Å": {"O–La": [2.45, 2.48]}, "bonds_within_the_group_Å": {"O–H": [0.96]}, "Bader_charges_e": {"the_kicked_O": -1.34, "the_whole_group": -0.76, "mean_of_the_atoms_that_hold_it": {"La": 2.16}}, "the_slab's_gap_on_these_k_points_eV": 4.03}, "frozen_removal_energy": {"about": "The energy to take the kicked atoms far away with every atom frozen, theirs and the slab's, as single points on the r²SCAN structure. The slab and the free atoms are each neutral, and each the lowest that a few starting spins led to. The other methods start from r²SCAN's electronic states, and only rVV10 has long-range dispersion. Nothing relaxes, so it's more than a desorption energy.", "eV": {"r²SCAN": 5.57, "r²SCAN+rVV10": 5.65, "PBEsol": 5.8, "RPBE": 5.1, "HSE06": 5.45}, "the_methods": "agree that it costs energy", "spread_eV": 0.7, "spread_%_of_r²SCAN's": 12.5, "moments_in_r²SCAN_μB": {"free OH": 1, "the slab that is left": 1.0}}, "trials_in_r²SCAN": [{"kick_eV": 5.914, "outcome": "OH comes clear, but would fall back", "after_fs": 71, "steps_calculated": 51, "highest_rise_of_the_group's_centre_Å": 4.08, "kinetic_energy_along_the_normal_eV": 1.51, "binding_that_remains_eV": 1.4, "spare_eV": -0.01, "drift_of_the_total_energy_%_of_the_kick": 1.9}, {"kick_eV": 6.239, "outcome": "OH leaves", "after_fs": 67, "steps_calculated": 49, "highest_rise_of_the_group's_centre_Å": 4.08, "kinetic_energy_along_the_normal_eV": 1.84, "binding_that_remains_eV": 1.39, "spare_eV": 0.34, "drift_of_the_total_energy_%_of_the_kick": 1.8}, {"kick_eV": 8.102, "outcome": "OH leaves", "after_fs": 49, "steps_calculated": 43, "highest_rise_of_the_group's_centre_Å": 3.81, "kinetic_energy_along_the_normal_eV": 3.82, "binding_that_remains_eV": 1.48, "spare_eV": 2.22, "drift_of_the_total_energy_%_of_the_kick": 1.5}], "the_slowest_flight_that_left": {"about": "In r²SCAN, after the kick of 6.239 eV. The rise, the kinetic energy and the pull are along the normal, for the centre of mass of the kicked atoms with any ligands that hung on them, less any that have broken away. Their moment is that within the PAW spheres, which hold only part of it.", "columns": ["fs", "rise_Å", "kinetic_energy_eV", "the_cell's_potential_energy_eV", "pull_back_eV_per_Å", "moment_μB"], "rows": [[6.49, 0.54, 5.72, 0.54, 1.59, 0.0], [13.42, 1.07, 4.8, 1.43, 1.73, 0.0], [19.66, 1.51, 4.08, 2.07, 1.53, 0.0], [27.79, 2.04, 3.36, 2.7, 1.22, 0.0], [36.62, 2.56, 2.81, 3.24, 0.9, 0.0], [45.62, 3.05, 2.42, 3.67, 0.7, 0.0], [54.62, 3.51, 2.14, 3.96, 0.59, 0.0], [65.12, 4.01, 1.87, 4.2, 0.47, 0.0]], "hardest_pull_eV_per_Å": 1.77, "at_a_rise_of_Å": 0.89, "as_OH_comes_clear": {"angle_from_the_normal_deg": 11, "kinetic_energy_of_its_sideways_motion_eV": 0.07, "kinetic_energy_of_its_rotation_and_vibration_eV": 0.0, "kinetic_energy_of_the_slab_eV": 0.21, "largest_move_of_an_atom_of_the_slab_Å": 0.3}}, "tests_of_the_method": {"The frozen removal energy in r²SCAN on a shifted 2×2 mesh": {"eV": 5.61, "difference_eV": 0.03, "difference_%": 0.6}}, "structure": {"about": "In Å, with atoms counted from 0.", "cell": [[11.786, 0.0, 0.0], [-5.893, 10.207, 0.0], [0.0, 0.0, 26.3]], "symbols": ["O", "O", "O", "O", "O", "O", "O", "O", "O", "La", "La", "La", "La", "La", "La", "La", "La", "La", "O", "O", "O", "O", "O", "O", "O", "O", "O", "La", "La", "La", "La", "La", "La", "La", "La", "La", "O", "O", "O", "O", "O", "O", "O", "O", "O", "O", "O", "O", "O", "O", "O", "O", "O", "O", "La", "La", "La", "La", "La", "La", "La", "La", "La", "O", "O", "O", "O", "O", "O", "O", "O", "O", "La", "La", "La", "La", "La", "La", "La", "La", "La", "O", "O", "O", "O", "O", "O", "O", "H", "H", "H", "O", "H", "O", "O", "O", "O", "H", "H", "H", "H", "H", "H", "O", "H", "O", "O", "H"], "positions": [[1.963, 1.134, 2.0], [7.856, 4.536, 2.0], [1.963, 7.938, 2.0], [-0.001, 4.536, 2.0], [5.892, 7.938, 2.0], [5.892, 1.134, 2.0], [3.927, 4.536, 2.0], [-1.966, 7.938, 2.0], [9.82, 1.134, 2.0], [-0.001, 2.267, 2.603], [5.892, 5.67, 2.603], [-0.001, 9.072, 2.603], [3.928, 2.267, 2.603], [-1.965, 5.67, 2.603], [3.928, 9.072, 2.603], [1.963, 5.67, 2.603], [-3.93, 9.072, 2.603], [7.856, 2.267, 2.603], [5.891, 3.402, 4.106], [-0.002, 6.805, 4.106], [11.784, 0.0, 4.106], [9.82, 3.402, 4.106], [3.926, 6.805, 4.106], [3.926, 0.0, 4.106], [1.962, 3.402, 4.106], [7.855, 6.805, 4.106], [7.855, 0.0, 4.106], [1.96, 1.131, 5.585], [7.853, 4.533, 5.585], [1.96, 7.936, 5.585], [-0.005, 4.533, 5.585], [5.888, 7.936, 5.585], [5.888, 1.131, 5.585], [3.924, 4.533, 5.585], [-1.969, 7.936, 5.585], [9.817, 1.131, 5.585], [-0.004, 2.265, 6.241], [5.889, 5.668, 6.241], [-0.004, 9.07, 6.241], [3.924, 2.265, 6.241], [-1.968, 5.668, 6.241], [3.924, 9.07, 6.241], [1.96, 5.668, 6.241], [-3.933, 9.07, 6.241], [7.853, 2.265, 6.241], [7.795, 4.575, 8.094], [1.91, 7.907, 8.131], [1.886, 1.126, 8.029], [-0.015, 4.563, 8.28], [5.888, 7.949, 7.98], [5.879, 1.063, 8.019], [3.969, 4.566, 8.111], [-1.918, 7.901, 8.109], [9.911, 1.164, 8.035], [0.025, 2.267, 8.793], [5.885, 5.777, 8.744], [-0.007, 9.103, 8.7], [-2.067, 5.656, 8.744], [3.923, 9.087, 8.727], [3.885, 2.222, 8.698], [2.047, 5.637, 8.782], [-3.922, 9.05, 8.735], [7.881, 2.217, 8.702], [1.698, 5.807, 11.141], [5.943, 9.787, 10.219], [5.895, 2.851, 10.139], [9.256, 3.241, 10.397], [4.024, 7.271, 10.314], [3.638, 0.164, 10.382], [2.296, 3.205, 10.263], [-4.072, 7.105, 10.291], [8.163, 0.261, 10.374], [8.08, 4.738, 11.799], [2.047, 7.971, 11.939], [2.141, 1.345, 11.891], [-0.012, 4.483, 11.98], [5.856, 7.667, 11.813], [5.781, 0.894, 11.822], [3.67, 4.509, 11.924], [-1.97, 7.988, 12.015], [9.465, 1.392, 11.991], [5.828, 5.208, 11.29], [0.017, 8.704, 11.046], [-1.648, 5.867, 11.101], [0.019, 6.787, 13.256], [7.942, 6.597, 13.365], [1.69, 9.987, 13.384], [-1.253, 9.751, 13.561], [5.873, 3.689, 10.671], [0.986, 9.855, 14.038], [5.819, 10.598, 10.776], [4.312, 9.373, 12.731], [7.972, 6.491, 14.323], [9.892, 3.648, 13.36], [4.106, 2.332, 12.541], [1.714, -0.907, 12.768], [7.335, 2.6, 12.773], [3.92, 9.283, 13.611], [0.004, 6.927, 14.212], [9.822, 3.737, 14.317], [1.802, -1.213, 13.68], [-1.733, 10.334, 14.16], [7.368, 2.446, 13.727], [1.698, 3.555, 13.393], [2.05, 3.414, 14.279], [-0.123, 1.973, 11.354], [3.865, 6.56, 13.301], [3.871, 6.616, 14.264]], "held_atoms": [0, 1, 2, 3, 4, 5, 6, 7, 8, 9, 10, 11, 12, 13, 14, 15, 16, 17, 18, 19, 20, 21, 22, 23, 24, 25, 26, 27, 28, 29, 30, 31, 32, 33, 34, 35, 36, 37, 38, 39, 40, 41, 42, 43, 44], "kicked_atoms": [87, 101], "direction_of_the_kick": [0, 0, 1], "moves_of_over_0.2_Å_by_the_end_of_the_trial_at_6.239_eV": {"O 86": [-0.27, -0.01, 0.0], "O 87": [0.21, -0.34, 4.12], "H 89": [0.13, 0.03, 0.27], "H 92": [-0.03, 0.2, -0.06], "O 95": [0.2, 0.02, 0.08], "H 97": [0.2, -0.07, 0.06], "H 100": [-0.05, 0.17, 0.11], "H 101": [0.49, 0.02, 3.43]}}, "notes_on_the_results": {"doubts": ["At 6.239 eV, OH came clear with no moment, though it has an odd number of electrons when neutral. So it's probably an ion there, and the binding that remains, 1.39 eV (22% of the kick), includes the cost of making it neutral. As an ion, it may leave after a weaker kick."]}, "run_times": ["r²SCAN relaxation in VASP (108 atoms): 1,834 s on 32 vCPUs (Intel Xeon).", "single point in VASP (r²SCAN), 7 runs (106 to 108 atoms): 216 to 2,265 s each on 32 vCPUs (AMD EPYC, Intel Xeon).", "single points of a free atom or molecule in VASP, in several spin states (r²SCAN), 4 runs (2 atoms): 35 to 68 s each on 16 vCPUs (AMD EPYC, Intel Xeon).", "a leg of a r²SCAN trajectory in VASP, 7 runs (108 atoms): 592 to 5,752 s each on 32 vCPUs (AMD EPYC, Intel Xeon).", "single points in VASP (r²SCAN, r²SCAN+rVV10, PBEsol, RPBE), 2 runs (106 to 108 atoms): 435 to 1,828 s each on 32 vCPUs (AMD EPYC, Intel Xeon).", "single points of a free atom or molecule in VASP, in several spin states (r²SCAN, r²SCAN+rVV10, PBEsol, RPBE) (2 atoms): 64 s on 16 vCPUs (Intel Xeon).", "r²SCAN single point in VASP, with Bader's charges by critic2 (108 atoms): 215 s on 32 vCPUs (AMD EPYC).", "single points in VASP (r²SCAN, HSE06), 2 runs (106 to 108 atoms): 2,787 to 4,106 s each on 32 vCPUs (AMD EPYC).", "single points of a free atom or molecule in VASP, in several spin states (r²SCAN, HSE06) (2 atoms): 59 s on 16 vCPUs (Intel Xeon)."]}